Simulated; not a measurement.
{"formula": "LaNiBi", "space_group": "F-43m", "property": "second-order optical susceptibility", "method": {"name": "r²SCAN perturbation theory to third order, for the electrons at low frequency with the ions held", "program": "The DFT code, with our own scripts for the figures over directions", "known_error": "In our tests on CdTe, ZnGeP₂, GaAs and ZnO, whose gaps in r²SCAN are under 1.5 eV, the largest entries were 1.2, 1.2, 1.35 and 3.2 times those measured with infrared light (ZnO's by Zu et al., arXiv:2304.14532), and a smaller entry was far rougher."}, "notes": ["The response has local fields but no excitons, and keeps r²SCAN's own gap, which is about 0.5 eV on its k-mesh, though a mesh can miss the band edges.", "d is half of χ⁽²⁾, in Voigt's notation with x, y and z along a, b and c. Symmetry, and Kleinman's at low frequency, gives the entries that aren't listed, and all change sign in the inverted crystal.", "A powder's d is Kurtz and Perry's root mean square over orientations, which ignores phase matching. The largest d is a size, without its sign.", "A direction in square brackets is a lattice vector's.", "If spin–orbit coupling, which this response leaves out, makes the real gap narrower than r²SCAN's is without it, the electrons' response is probably larger, and if it closes or inverts the gap these values don't hold.", "The tests that give the known error had no compound of Bi.", "The remaining notes are on the crystal's structure and ground state.", "Without spin–orbit coupling, the gap in r²SCAN of a compound of Pb, Bi or Po can be far wider than the real one, as it is in PbTe and Bi₂Te₃.", "With spin–orbit coupling a gap in r²SCAN is usually too narrow, so it needn't be nearer the real one than the gap without."], "caution": "The crystal's structure or ground state is in some doubt; see the notes after the results.", "values": {"powder_d_pm_per_V": 361, "largest_d_with_pump_and_harmonic_polarised_alike_pm_per_V": 493, "light_polarised_for_that_d": "along [111]", "d_pm_per_V": {"d14": -427}, "refractive_index": 4.552, "miller_ratio_pm_per_V": 0.047}, "structure": {"cell": {"a": 6.705}, "sites": [["La", "4a", 0, 0, 0], ["Ni", "4c", 0.25, 0.25, 0.25], ["Bi", "4b", 0.5, 0.5, 0.5]], "relaxed_in": "r²SCAN", "starting_structure": "a calculated one from the Open Quantum Materials Database"}, "ground_state": {"method": "r²SCAN", "program": "dft", "energy_above_hull_meV_per_atom": 115, "magnetic_order": "none"}, "notes_on_the_results": {"notes": ["Miller's ratio is the powder's d over the cube of the mean linear susceptibility. The run bounds its own numerical error at 0.72 pm/V in an entry of d.", "The remaining notes are on the crystal's structure and ground state.", "Learned potentials relaxed some other structures of this formula and put them higher, and DFT didn't calculate them, so one may still be lower."]}, "run_times": {"this_property": ["r²SCAN DFPT Raman tensors and χ⁽²⁾ with their ground state (3 atoms, 5×5×5 k-mesh, 11×11×11 k-mesh for the density and further k-points of its own for the field's response): 2.6 min on 16 vCPUs (Intel Xeon)."]}}